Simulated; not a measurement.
{"formula": "BiSb3Te6", "space_group": "R-3m", "property": "point defect", "of": {"defect": "V on Sb's site"}, "method": {"name": "DD-RSH-CAM supercell at one k-point, with the atoms held where r²SCAN+rVV10 left them after a search in PBEsol, and corrected for its size", "program": "VASP 6.6.1, with our DFT code for the band gap and the permittivities, and pydefect 0.10.1 for the correction", "known_error": "Only four levels of V to Ni in semiconductors were checked, which were 0.5 eV from measured ones on average and up to 1.2."}, "notes": ["Those differ slightly, which adds to the error of any difference between the runs, and can by itself fail a check.", "Where V has a partly filled d or f shell, its levels are less sure, since its structures and spins are r²SCAN's, and a hybrid too can misplace such a shell.", "Only the nearest neighbours are listed, so longer bonds may be left out.", "The remaining notes are on the crystal's structure and ground state.", "The ground state's band edges weren't searched for again with spin–orbit coupling, so its gap with that may be too wide. The ground state's two gaps alone don't show whether spin–orbit coupling has inverted the bands.", "Without spin–orbit coupling, the gap in r²SCAN+rVV10 of a compound of Pb, Bi or Po can be far wider than the real one, as it is in PbTe and Bi₂Te₃.", "With spin–orbit coupling a gap in r²SCAN+rVV10 is usually too narrow, unless the bands are inverted, so it needn't be nearer the real one than the gap without."], "caution": "Some of these results are doubtful; see the notes after them.", "values": {"host_band_gap_eV": 0.38, "stable_charges": [0, -1], "further_charges_may_be_stable": true, "transition_levels": [{"charges": "0/-1", "above_valence_band_eV": null, "below_conduction_band_eV": null}]}, "structure": {"cell": {"a": 8.628, "c": 31.106}, "sites": [["Bi", "6c", 0, 0, 0.3984], ["Sb", "18h", 0.1659, 0.8341, 0.9363], ["Te", "3a", 0, 0, 0], ["Te", "6c", 0, 0, 0.2162], ["Te", "9e", 0.5, 0, 0], ["Te", "18h", 0.1621, 0.8379, 0.1192]], "relaxed_in": "r²SCAN+rVV10", "starting_structure": "an ordered model of a disordered alloy, made by putting other elements into a structure from the Materials Project or the Crystallography Open Database and relaxing it with the learned potential PET-OMat"}, "ground_state": {"method": "r²SCAN+rVV10", "program": "our DFT code", "energy_above_hull_meV_per_atom": 0, "magnetic_order": "none"}, "notes_on_the_results": {"notes": ["Charges from +2 to −4 were calculated, in a supercell of 60 atoms whose images lie 11.5 Å apart. There, at one mean-value k-point, away from Γ, VASP relaxed 36 defect structures with PBEsol, and then, with r²SCAN+rVV10, the best at each charge that the defect held. A relaxation stops, often at its first step in the second functional, once it is predicted to gain under 4 meV more in the first or 8 meV in the second, and that gain is counted. One that runs out of steps may have up to 50 meV left. The size correction (after Kumagai and Oba) uses a static permittivity of 26 to 154 by axis, from our DFT code's perturbation theory with r²SCAN. That functional gives this crystal a direct gap of only 0.39 eV, so the permittivity is a rough one, from a coarse k-mesh that avoids the points of high symmetry.", "VASP then ran DD-RSH-CAM on three of the defect's structures and on the perfect cell, with the atoms held. Those are the states that were stable in r²SCAN or might become so, and the hybrid hasn't tested any other charge. The valence-band top is the perfect cell's highest level, moved by r²SCAN's step from its k-point to the true top, and the gap of 0.4 eV is DD-RSH-CAM's by our DFT code. These values leave out spin–orbit coupling, which narrows the ground state's gap by 0.20 eV. DD-RSH-CAM's share of exact exchange falls from 100% at short range to 3% at long range, which is the inverse of the crystal's electronic permittivity, and is half way between at 0.4 Å.", "As the Fermi level rises through the gap, the defect's charge goes from 0 to −1. (0/−1) isn't settled: at a charge of 0, a further hole may well be held like the one before it, but this method can't show by how much. It isn't known whether the defect can turn positive.", "Counting from the valence-band top, the study from r²SCAN+rVV10's energies, in HSE06's gap of 0.5 eV, has (0/−1) at 0.00 eV. That puts (0/−1) 0.52 eV below HSE06's conduction-band bottom.", "At a charge of −1, with three unpaired electrons and 90% of the atoms' spin on one V, it has 6 Te at 2.84 to 2.95 Å, where Sb had 6 Te at 3.00 to 3.19 Å.", "In DD-RSH-CAM some of the charge is in a band at a charge of +1, so that state is left out.", "These further numbers aren't settled. By DD-RSH-CAM's own states, at +1, 0 and −1, (0/−1) lies 0.14 eV inside the valence band."]}, "run_times": {"this_property": ["Our DFT code, r²SCAN DFPT permittivity and Born charges with their ground state (20 atoms, 108 k-points, 108-point k-mesh for the density and further k-points of its own for the field's response): 7.5 min on 16 vCPUs (AMD EPYC).", "Our DFT code, RPA@r²SCAN dielectric matrix at one q-point with its ground state (20 atoms, 1 k-point, 2,789 empty bands, 100 eV screening cutoff): 64 s on 16 vCPUs (AMD EPYC).", "Our DFT code, DD-RSH-CAM single point (20 atoms, 25 k-points): 2.9 min on 16 vCPUs (AMD EPYC).", "Our DFT code, DD-RSH-CAM's screened stand-in single point with band energies (20 atoms, 25 k-points, bands at 5 k-points): 3.5 min on 32 vCPUs (AMD EPYC).", "Our DFT code, r²SCAN single point (20 atoms, 16 k-points): 11 s on 4 vCPUs (AMD EPYC).", "Our DFT code, r²SCAN single point (20 atoms, 108 k-points): 8 s on 16 vCPUs (AMD EPYC).", "Our DFT code, r²SCAN single point with band energies, 3 runs (20 atoms, 49 k-points): from 10 s (bands at 14 k-points) to 16 s (bands at 39 k-points) on 16 vCPUs (AMD EPYC), summing to 37 s.", "Our DFT code, r²SCAN single point with band energies (20 atoms, 36 k-points, bands at 4 k-points): 14 s on 4 vCPUs (AMD EPYC).", "Our DFT code, HSE06 single point with band energies (20 atoms, 25 k-points, bands at 5 k-points): 3.6 min on 32 vCPUs (AMD EPYC).", "Our DFT code, r²SCAN DFPT permittivity and Born charges with their ground state (20 atoms, 16 k-points): 5.5 min on 16 vCPUs (AMD EPYC).", "Our DFT code, r²SCAN DFPT Γ-point phonons with their ground state (20 atoms, 16 k-points): 32 min on 16 vCPUs (AMD EPYC).", "pydefect, finite-size charge corrections, 36 runs: 2 to 4 s each on 4 vCPUs, summing to 88 s.", "Its runs, timed or not, include those on the perfect crystal, and the semilocal search for the defect's structures."]}}